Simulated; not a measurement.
{"formula": "RbVSe2", "space_group": "Fddd", "property": "Bader charges", "method": {"name": "r²SCAN+rVV10, with Bader's analysis of the density", "program": "our DFT code", "known_error": "In our tests on over 100 crystals, our DFT code's and VASP's mean charges of an element differed by 0.01 e in the median, and by about 0.3 e at most, in perchlorates, where our DFT code's match a calculation with all the electrons."}, "notes": ["A Bader charge is not an oxidation state: in a salt it's usually smaller, and in an alloy it also counts how the atoms share the space.", "Our own script averages the atoms' charges, and gives any maximum of the density on a bond between two like atoms of a non-metal or metalloid to those atoms.", "The remaining notes are on the crystal's structure and ground state.", "Without a U, the gap in r²SCAN+rVV10 of a compound with moments on an open d shell can be several times too narrow.", "r²SCAN+rVV10 can choose the wrong magnetic order, or give one to a crystal that really has none."], "caution": "The crystal's structure or ground state is in some doubt; see the notes after the results.", "structure": {"origin_choice": 2, "cell": {"a": 5.937, "b": 13.489, "c": 24.203}, "sites": [["Rb", "16g", 0.125, 0.125, 0.3023], ["V", "8a", 0.125, 0.125, 0.125], ["V", "8b", 0.125, 0.125, 0.625], ["Se", "32h", 0.1211, 0.2756, 0.429]], "relaxed_in": "r²SCAN+rVV10", "starting_structure": "a calculated one from the Materials Project"}, "values": {"mean_charges_e": {"Rb": 0.82, "V": 1.27, "Se": -1.05}, "mean_basin_volumes_Å3": {"Rb": 29.4, "V": 12.4, "Se": 39.7}}, "ground_state": {"method": "r²SCAN+rVV10", "program": "our DFT code", "energy_above_hull_meV_per_atom": 64, "magnetic_order": "antiferromagnetic"}, "notes_on_the_results": {"notes": ["The remaining notes are on the crystal's structure and ground state.", "In its magnetic order, a distortion strains the crystal by up to 0.3% and shifts atoms by up to 0.09 Å, which is averaged out in the structure that is given."]}, "run_times": {"this_property": ["Our DFT code, r²SCAN+rVV10 single point with Bader charges (32 atoms, 48 k-points, spin-polarised): 3.3 min on 16 vCPUs (AMD EPYC)."]}}